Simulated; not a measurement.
{"formula": "AmSb5O12", "space_group": "R-3m", "property": "band gap", "method": {"name": "HSE06, without phonons or spin–orbit coupling", "program": "our DFT code", "known_error": "We have no test on such magnets, and in our tests on four magnetic dioxides of actinides HSE06 missed the measured gap by 0.3 eV on average."}, "notes": ["The least direct gap is taken within one spin.", "With americium this gap may depend on the code: in our one test, of its diiodide, VASP's was 0.4 eV narrower than our DFT code's.", "HSE06's band edges were sought on its k-mesh, at points where the ground state's bands lie at or near their edges, and where its own levels pointed to a narrower gap. So a place that symmetry doesn't fix is usually taken from those bands, and is only rough.", "Spin–orbit coupling, which is left out, splits a partly filled f shell, and may change this gap markedly.", "Coordinates of k are in the reciprocal axes of the conventional cell.", "The remaining notes are on the crystal's structure and ground state.", "Nearly all the compounds of Am from which the hull is built are copies of like elements' compounds, so a missing competing phase is likelier than usual.", "A partly filled 5f shell has several states in r²SCAN, and a calculation can end in one that is up to 0.1 eV per atom above the lowest, with another gap and another ranking of the magnetic orders. In our tests against measurement, r²SCAN bound trivalent americium too weakly, by about 0.8 eV for each Am atom, and tetravalent by 0.4. So it can make americium divalent where it really isn't.", "The ground state's moments on americium are the spins alone, without the orbital moments that spin–orbit coupling brings. In trivalent americium, the usual kind, the orbital moment cancels the spin, so americium may really have no moment.", "r²SCAN puts the filled 5f levels of americium too high and the empty ones too low, so the real gap may be much wider than r²SCAN's, as it was by 1.5 to 2 eV in our tests of three dioxides.", "r²SCAN can choose the wrong magnetic order, or give one to a crystal that really has none."], "caution": "The crystal's structure or ground state is in some doubt; see the notes after the results.", "structure": {"cell": {"a": 7.304, "c": 16.26}, "sites": [["Am", "3a", 0, 0, 0], ["Sb", "6c", 0, 0, 0.3505], ["Sb", "9d", 0.5, 0, 0.5], ["O", "18h", 0.1242, 0.8758, 0.1322], ["O", "18h", 0.1316, 0.8684, 0.7151]], "relaxed_in": "r²SCAN", "starting_structure": "a guess, made by putting other elements into another crystal's structure, with its cell estimated from like compounds, by learned potentials and a fit to DFT's volumes"}, "values": {"band_gap_eV": 3.32, "gap_type": "indirect", "valence_top_at": "zone-boundary point k = (0, 0.5, 1)", "conduction_bottom_at": "near k = (0.23, 0.23, 0)", "least_direct_gap_eV": 3.39, "least_direct_gap_at": "zone-boundary point k = (0, 0.5, 1)", "band_gap_with_spin_orbit_eV": null}, "ground_state": {"method": "r²SCAN", "program": "our DFT code", "energy_above_hull_meV_per_atom": 11, "band_gap_eV": 0.6, "band_gap_with_spin_orbit_eV": 0.4, "magnetic_order": "ferromagnetic", "kind_of_order_is_decided_in_this_method": false}, "notes_on_the_results": {"notes": ["Both edges belong to the majority spin.", "HSE06 with spin–orbit coupling isn't set up here for magnets. The change that the coupling makes in r²SCAN would leave a gap of 3.13 eV, but what it does to this partly filled shell there needn't hold in HSE06.", "The remaining notes are on the crystal's structure and ground state.", "The magnetic order is undecided, since the lowest states are too close to rank with confidence.", "A distortion to a lower symmetry strains the crystal by up to 0.3% and shifts atoms by up to 0.05 Å, which is averaged out in the structure that is given."]}, "run_times": {"this_property": ["Our DFT code, HSE06 single point with band energies, 2 runs (18 atoms, 3×3×3 k-mesh, bands at 6 k-points, spin-polarised): 3.8 to 6.6 min each on 16 vCPUs (Intel Xeon).", "Our DFT code, PBEsol+U single point, 2 runs (18 atoms, 12 k-points, spin-polarised): 13 to 19 s each on 4 vCPUs (Intel Xeon).", "Our DFT code, PBEsol+U search for the lowest filling of the orbitals (18 atoms, 12 k-points, spin-polarised, light settings): 74 s on 4 vCPUs (Intel Xeon).", "Together these used 2.9 vCPU-hours."]}}